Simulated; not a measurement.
{"fragment": "SiH2OC(CH3)(CHC(CH3)(O))", "formula": "SiC5H9O2", "face": "Cu(111)", "about": "Part of a network of reactions for the thermal atomic layer deposition of Cu on itself. The slab was cut from the crystal at rev-vdW-DF2's lattice (a = 3.608 Å), and is 6.2 Å thick, with its lowest 50% of atoms held. In rev-vdW-DF2's tests of this slab with Cl, CO and an adatom, a finer k-mesh than the energies' moved an energy of adsorption by up to 0.02 eV (1.4%), a wider cell (where the site was the same) by 0.03 eV (2.2%), and more held layers by 0.04 eV (3.0%), where the percentages are of those energies' mean size.", "method": "Plane-wave PAW DFT. rev-vdW-DF2 made the structures and vibrations, from starts that learned potentials proposed, and r²SCAN+rVV10, optB88-vdW and RPBE are single points on those structures. optB88-vdW is close kin to rev-vdW-DF2, so their agreement shows little, and RPBE has no dispersion, so it binds large fragments too weakly. A star marks what is adsorbed. Each fragment is alone in its cell on a clean face, where a film that grows is crowded and rough. Energies are electronic, with no zero-point energy unless they say so. The slab is Cu64, with its lowest 32 atoms held, in a cell of 0.90 nm² by 25 Å, with a dipole correction. Its k-mesh is 2×2 shifted for structures and 4×4 shifted for energies, which are extrapolated from a Gaussian smearing of 0.2 eV. Each energy had a search for lower electronic states. rev-vdW-DF2's also tested for a magnet, and the other methods have spin only where it found one. Free molecules and solids were relaxed in rev-vdW-DF2 too, in cells and meshes of their own, and each method has one cutoff for them and the slab. Atoms count as bonded within 1.22 times the sum of their covalent radii plus 0.1 Å, and hollows of different stacking aren't told apart. Wavenumbers are with the slab held still, so by the reduced mass the stretch of a bond to one of its atoms is too low, by up to about half where that atom is much the lighter.", "search": "The learned potential PET-MAD relaxed 112 starts, which were made by docking it at random sites. It then tried 96 changes to the lowest. Another learned potential relaxed 144 more starts. DFT relaxed 5 of the proposed structures.", "known_errors": ["Against 9 binding energies of H, O and small molecules on Ru, Rh and Ir, derived from measurements, the mean absolute error was 0.33 eV (29% of the mean size) in rev-vdW-DF2, 0.49 (43%) in r²SCAN+rVV10, 0.33 (29%) in optB88-vdW and 0.29 (25%) in RPBE. In rev-vdW-DF2, all of them were too strong. RPBE's error is mostly that of NH₃ and two alkanes, which it binds too weakly or not at all. In rev-vdW-DF2, 7 differences between them of over 0.2 eV (0.61 on average) were 25% off, and 100% had the right sign. So rev-vdW-DF2 missed our pass mark (0.2 eV and 25%, with differences under 50% off and 85% right in sign). Trends between faces are barely tested. No measured case had a halogen, a precursor or a large ligand, or was on Mo or a compound.", "A random 75 early fragments were searched again, about three times as hard and from another seed. In rev-vdW-DF2 that found a state over 0.1 eV lower (3% of a mean formation energy) in 6 of them, by at most 0.8 eV. The larger ones among them had had about 50 to 65 starts on PET-MAD, where later ones have 112."], "first_starts_that_became_something_else_on_PET-MAD": {"SiHOC(CH3)(CHC(CH3)(O))* + H*": 6, "cyclo[C(CH3)CHC(CH3)OSiHO]* + H*": 5, "cyclo[C(CH3)CHC(CH3)OSiH2O]*": 1, "cyclo[C(CH3)(O)CHC(CH3)OSiH2]*": 1}, "formation_energy_eV": {"reaction": "5 CH4(g) + 2 H2O(g) + SiH4(g) → SiH2OC(CH3)(CHC(CH3)(O))* + 9.5 H2(g)", "rev-vdW-DF2": 4.1, "r²SCAN+rVV10": 4.35, "optB88-vdW": 3.88, "RPBE": 6.66, "range": "2.78 eV, 59% of their mean size (0.47 eV without RPBE)", "signs": "agree"}, "in_rev-vdW-DF2": {"bonded": "O to 1 Cu; Si to 3 Cu", "bonds_to_the_slab_Å": {"O6–Cu(s)": [2.15], "Si15–Cu(s)": [2.4, 2.56, 2.72]}, "own_bonds_Å": {"C1–C5": 1.51, "C5–O6": 1.26, "C5–C7": 1.45, "C7–C9": 1.39, "C9–C10": 1.49, "C9–O14": 1.33, "O14–Si15": 1.75, "Si15–H16": 1.51, "Si15–H17": 1.5}, "bader_charge_e": -0.18, "bader_charges_e": {"C1": -0.01, "C5": 0.85, "O6": -1.14, "C7": -0.12, "C9": 0.62, "C10": 0.01, "O14": -1.34, "Si15": 1.94}, "work_function_eV": {"clean": 5.02, "with_it": 4.13}, "d_band_centre_of_the_bonded_atoms_when_clean_eV": -2.44, "largest_move_of_a_slab_atom_Å": 0.12, "wavenumbers_cm-1": "35 43 56 91 97 112 116 131 144 168 181 215 235 288 351 393 437 508 552 584 647 712 757 797 842 889 942 971 987 993 1016 1155 1290 1320 1332 1353 1388 1397 1408 1416 1470 1535 2051 2091 2840 2927 2978 2994 3035 3061 3074", "poses_and_their_eV_above_it_on_the_structures_mesh": [["O to 1 Cu; Si to 3 Cu", 0.0], ["O to 1 Cu; Si to 3 Cu; H to 1 Cu", 0.02], ["O to 1 Cu; Si to 2 Cu; H to 1 Cu", 0.05], ["O to 1 Cu; Si to 3 Cu; H to 1 Cu", 0.09]], "structure_Å": "C1 0.00 0.00 3.29; H2 0.01 -1.09 3.14; H3 -0.93 0.43 2.91; H4 0.04 0.18 4.38; C5 1.19 0.67 2.66; O6 1.08 1.85 2.23; C7 2.44 -0.07 2.61; H8 2.36 -1.16 2.71; C9 3.69 0.49 2.86; C10 3.95 1.92 3.19; H11 4.48 2.41 2.35; H12 4.64 1.95 4.05; H13 3.03 2.48 3.40; O14 4.79 -0.25 2.87; Si15 5.04 -1.81 2.12; H16 4.07 -2.70 2.86; H17 6.37 -2.13 2.75; Cu(s) 1.38 2.14 0.12; Cu(s) 3.96 -2.31 0.04; Cu(s) 6.48 -2.30 0.06; Cu(s) 5.23 -0.12 0.00"}, "run_times": ["a search for a fragment's poses with the learned potential PET-MAD (81 atoms): 952 s on 16 vCPUs (AMD EPYC).", "relaxations with a learned potential, and not DFT (81 atoms): 28 s on one shared H100.", "rev-vdW-DF2 relaxation of a slab, 6 runs (64 to 81 atoms): 33 to 589 s each on 16 vCPUs (AMD EPYC, Intel Xeon).", "rev-vdW-DF2 single point on a slab, with a search for lower electronic states, 4 runs (64 to 81 atoms): 22 to 649 s each on 16 vCPUs (AMD EPYC, Intel Xeon).", "r²SCAN+rVV10 single point on a slab, with a search for lower electronic states, 2 runs (64 to 81 atoms): 210 to 721 s each on 16 vCPUs (AMD EPYC, Intel Xeon).", "optB88-vdW single point on a slab, with a search for lower electronic states, 2 runs (64 to 81 atoms): 73 to 80 s each on 16 vCPUs (AMD EPYC, Intel Xeon).", "RPBE single point on a slab, with a search for lower electronic states, 2 runs (64 to 81 atoms): 50 to 51 s each on 16 vCPUs (AMD EPYC).", "rev-vdW-DF2 force constants of an adsorbate by finite differences in the DFT code, 3 runs (81 atoms): 429 to 1,094 s each on 16 vCPUs (AMD EPYC, Intel Xeon)."]}